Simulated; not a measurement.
{"formula": "CrPdAl2", "space_group": "P4/mmm", "property": "orbital make-up of the electronic states", "method": {"name": "r²SCAN, with Löwdin's projections of the states", "program": "our DFT code", "known_error": "In our tests on 61 crystals, our DFT code and VASP agreed within 0.05 eV on a centre and 1 point on a share nine times in ten, but another choice of orbitals often changes a share by 10 to 60% of itself, and typically moves a centre by 0.1 eV, or by 0.3 for an early metal's d and 0.7 for a metal's p."}, "notes": ["Our DFT code projects the states on free atoms' orbitals, made orthogonal by Löwdin's method, and our own script averages over energy, so counts and shares are approximate.", "A shell's centre is the mean energy of the middle 80% of its filled states, over all its element's atoms, and its marks are the means around their 10% and 90% points. Its count includes its share of the bonds, so a formally empty shell has one too.", "Energies are from the Fermi level, and states are counted down to −12 eV, or −17 for Cr 3d and Al 3p. A shell may have gaps between its marks, so its centre is a mean and needn't be a level. Weight in a distant band can pull a mark far out, and the centre too.", "Densities of states are of both spins, and are converged to about 5%, except beside narrow peaks and in dips. Those at the Fermi level are averaged over about 0.1 eV, so beside a steep edge they take in its tail.", "The rest of the states lies in shells that aren't named, such as most elements' outer s, or in no orbital, as between the atoms. Most metals' empty p shells aren't projected on, so their neighbours' counts and shares take in part of that weight.", "The remaining notes are on the crystal's structure and ground state.", "r²SCAN puts the magnetic metals Cr, Fe and Co too low in energy beside many of their compounds, so one that has been made can seem unstable, most of all where that element is among its competing phases.", "r²SCAN can give a metal moments that are too large, or that the real one lacks, and can choose the wrong order."], "structure": {"cell": {"a": 3.096, "c": 6.025}, "sites": [["Cr", "1a", 0, 0, 0], ["Pd", "1b", 0, 0, 0.5], ["Al", "2h", 0.5, 0.5, 0.2576]], "relaxed_in": "r²SCAN", "starting_structure": "a calculated one from the Alexandria database"}, "values": {"filled_shells": {"Cr 3d": {"electrons_per_atom": 5.1, "centre_eV": -2.6, "lower_mark_eV": -4.8, "upper_mark_eV": -1.2}, "Pd 4d": {"electrons_per_atom": 9.3, "centre_eV": -4.45, "lower_mark_eV": -6.3, "upper_mark_eV": -2.5}, "Al 3p": {"electrons_per_atom": 2.3, "centre_eV": -4.24, "lower_mark_eV": -8.0, "upper_mark_eV": -1.1}}, "states_at_the_fermi_level_per_eV_per_atom": 0.25, "mean_states_per_eV_per_atom_in_ranges_from_the_fermi_level": {"−1.5 to 0 eV": 0.33, "−0.3 to 0 eV": 0.24, "0 to 0.3 eV": 0.28, "0 to 1.5 eV": 0.59}, "shares_at_the_fermi_level_percent": {"Cr 3d": 39, "Al 3p": 35, "Pd 4d": 14, "the rest": 12}, "states_at_the_fermi_level_per_eV_per_atom_of_its_element": {"Cr 3d": 0.39, "Pd 4d": 0.15, "Al 3p": 0.18}}, "ground_state": {"method": "r²SCAN", "program": "our DFT code", "energy_above_hull_meV_per_atom": 59, "magnetic_order": "antiferromagnetic"}, "notes_on_the_results": {"notes": ["Within 1.5 eV of the Fermi level the density of states, per eV and atom and averaged over about 0.1 eV, is highest (1.04) at +1.40 eV. Within 1.5 eV of the Fermi level it is lowest (0.23) at −0.25 eV."]}, "run_times": {"this_property": ["Our DFT code, r²SCAN single point with density of states (8 atoms, 9×9×9 k-mesh, 16×16×16 k-mesh for the density of states, spin-polarised): 8 s on 16 vCPUs (AMD EPYC)."]}}